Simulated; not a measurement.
{"formula": "BaLaCuO3", "space_group": "Cmcm", "property": "effective masses", "method": {"name": "r²SCAN without spin–orbit coupling or phonons, as the bare bands' conductivity masses, averaged over each edge's carriers at 300 K", "program": "The DFT code and BoltzTraP2 26.3.1", "known_error": "We have no test on bands as narrow as its holes', whose masses depend strongly on the functional, and whose real carriers often hop as small polarons, while in our tests the electrons' masses of 12 semiconductors were 8% off HSE06's."}, "notes": ["A carrier's mass is the harmonic mean over directions.", "The distance to the next band is the least at one k-point, among the states within 0.1 eV of the edge.", "Values are capped at 50 mₑ. A heavier mass is only rough, and the interpolation's noise can make it far too light.", "Coordinates of k are in the reciprocal axes of the conventional cell.", "The remaining notes are on the crystal's structure and ground state.", "r²SCAN binds monovalent Cu in oxides too weakly against divalent Cu and the metal, by about 0.1 eV for each Cu atom in our test against measurement. So it makes Cu₂O unstable against CuO and Cu, though the real one is stable.", "r²SCAN puts Cu's and Ag's filled d levels too high, so such a compound's gap is typically 0.8 to 1.5 eV too narrow, and can close."], "caution": "Some of these results are doubtful; see the notes after them.", "values": {"electron_mass_mₑ": 1.6, "electron_masses_by_direction_mₑ": {"along a": 0.76, "along c": 2.0, "along b": "over 50"}, "electron_density_of_states_mass_mₑ": 3.9, "effective_density_of_conduction_states_at_300_K_per_cm3": 1.9e+20, "conduction_bottom_at": "zone-boundary point k = (0.5, 0.5, 0)", "distance_to_the_next_conduction_band_eV": 0.44, "hole_mass_mₑ": 3.9, "hole_masses_by_direction_mₑ": {"along c": 1.8, "along a": 6.7, "along b": 18}, "hole_density_of_states_mass_mₑ": 11, "effective_density_of_valence_states_at_300_K_per_cm3": 9.1e+20, "valence_top_at": "near k = (0.16, 0, 0)", "distance_to_the_next_valence_band_eV": 0.0}, "structure": {"cell": {"a": 3.969, "b": 13.533, "c": 8.491}, "sites": [["Ba", "4c", 0, 0.3051, 0.25], ["La", "4a", 0, 0, 0], ["Cu", "4c", 0, 0.6123, 0.25], ["O", "4c", 0, 0.9215, 0.25], ["O", "8f", 0, 0.3862, 0.5395]], "relaxed_in": "r²SCAN", "starting_structure": "a calculated one from the Alexandria database"}, "ground_state": {"method": "r²SCAN", "program": "dft", "energy_above_hull_meV_per_atom": 41, "magnetic_order": "none"}, "notes_on_the_results": {"notes": ["Electrons, whose edge lies at the zone-boundary point k = (0.5, 0.5, 0): 0.76 mₑ along a, 2.05 along c and 80 along b, with a harmonic mean of 1.65. Their density-of-states mass, with all bands and valleys, is 3.87 mₑ. At the edge's own wavevector, the next band lies 0.82 eV higher. Among the states within 0.1 eV of the edge, that vertical distance falls to about 0.44 eV.", "HSE06 puts the valence top near k = (0.31, 1, 0), so the holes' masses may differ from these.", "With spin–orbit coupling the valence top is at Γ, so the holes' masses may differ from these."]}, "run_times": {"this_property": ["r²SCAN single point with band energies, 2 runs (12 atoms, 48 k-points): 8 s (bands at 1 k-point) and 29 s (bands at 64 k-points) on 4 vCPUs (AMD EPYC).", "r²SCAN single point with band energies, 4 runs (12 atoms, 48 k-points): from 11 s (bands at 256 k-points) to 20 s (bands at 320 k-points) on 16 vCPUs (AMD EPYC), summing to 64 s.", "BoltzTraP2, band interpolation and Boltzmann transport (12 atoms, 6 bands, 563 irreducible k-points): 8 s on 4 vCPUs (AMD EPYC).", "Together these used 20 vCPU-minutes."]}}